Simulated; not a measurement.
{"material": "amorphous Ga₃₂In₂₄Sn₂₄Zn₂₀ oxide", "nominal_atomic_percent": {"Ga": 12.7, "In": 9.52, "O": 60.32, "Sn": 9.52, "Zn": 7.94}, "how_its_cells_were_made": "The learned potential PET-MAD-S 1.6 cooled 6 melts of about 99 atoms (starting temperature 3200 to 4100 K) at 71 to 89 K/ps, with its pressure corrected to DFT's, to 45% of their starting temperature, and then to 300 K in a few ps. VASP, in r²SCAN+rVV10 without spin, then relaxed each glass's atoms and volume at 0 K. Springs kept the hot anions from pairing. So fast a quench leaves more disorder than a real glass has, and the composition may really crystallise or unmix.", "cell": "Number 5 of 6. One cell's values scatter about the glass's.", "atoms_in_the_cell": {"Ga": 13, "In": 9, "O": 59, "Sn": 9, "Zn": 8}, "structure": {"method": "A learned potential's quench, last relaxed in r²SCAN+rVV10 by our DFT code.", "cubic_cell_side_angstrom": 10.632, "positions_angstrom": {"Ga": [[5.59, 5.33, 5.42], [2.24, 8.17, 6.29], [5.45, 9.22, 10.59], [7.22, 3.7, 2.36], [6.54, 6.57, 2.17], [0.89, 8.77, 3.19], [8.05, 8.93, 1.27], [4.57, 1.85, 1.25], [9.23, 6.43, 3.61], [0.09, 10.05, 0.27], [5.86, 0.77, 6.82], [4.13, 8.07, 4.02], [6.29, 2.78, 4.61]], "In": [[9.86, 3.82, 0.51], [7.96, 9.53, 8.34], [7.54, 6.23, 9.81], [0.4, 5.53, 8.19], [2.8, 0.05, 8.67], [2.17, 2.98, 10.4], [7.63, 1.43, 0.02], [2.96, 10.12, 1.38], [9.24, 0.91, 3.22]], "O": [[1.6, 1.74, 8.13], [5.47, 4.29, 3.9], [10.29, 5.06, 4.41], [1.27, 6.57, 9.89], [8.59, 7.22, 5.2], [2.65, 2.01, 5.17], [6.69, 7.77, 0.59], [6.41, 4.97, 0.99], [4.85, 6.68, 2.9], [9.16, 5.75, 0.41], [0.34, 10.25, 2.14], [6.95, 1.72, 7.85], [0.88, 9.01, 4.97], [2.35, 4.41, 3.65], [5.74, 2.35, 10.48], [3.1, 1.14, 10.55], [1.5, 4.24, 6.73], [6.91, 4.1, 5.99], [9.46, 8.38, 7.57], [3.29, 7.33, 7.72], [2.72, 8.91, 3.01], [5.09, 10.59, 1.24], [6.38, 4.73, 8.77], [7.88, 0.02, 1.93], [8.04, 2.57, 4.06], [6.95, 7.58, 8.32], [0.81, 6.78, 6.57], [3.2, 1.29, 2.59], [0.05, 7.22, 2.63], [8.62, 2.91, 9.47], [5.7, 9.23, 3.75], [3.51, 3.65, 8.87], [7.12, 10.11, 10.09], [4.47, 9.31, 8.95], [4.3, 6.05, 9.79], [9.46, 0.38, 7.56], [0.96, 3.06, 1.49], [7.81, 5.36, 3.02], [8.53, 2.66, 1.53], [8.85, 10.05, 4.81], [3.78, 3.72, 1.11], [1.53, 9.59, 7.36], [5.96, 2.23, 2.54], [9.51, 3.1, 6.92], [5.79, 7.14, 5.61], [4.07, 1.11, 7.29], [8.89, 5.42, 8.17], [0.47, 3.76, 9.43], [7.9, 7.9, 2.85], [1.73, 9.43, 10.28], [6.6, 9.67, 6.65], [0.09, 1.96, 4.13], [10.07, 0.97, 10.23], [2.85, 6.9, 4.9], [5.57, 1.16, 5.03], [3.93, 8.3, 0.68], [9.51, 8.66, 0.19], [4.18, 4.51, 6.37], [3.79, 9.17, 5.64]], "Sn": [[10.26, 2.0, 8.45], [10.33, 9.68, 6.37], [1.48, 5.48, 5.14], [2.98, 2.87, 6.98], [5.08, 4.23, 10.23], [7.71, 3.59, 7.76], [1.8, 2.52, 3.31], [7.27, 8.67, 4.81], [2.98, 7.62, 9.74]], "Zn": [[6.08, 0.29, 2.95], [3.59, 0.36, 5.19], [5.18, 8.25, 7.28], [4.01, 5.53, 7.93], [9.55, 3.37, 5.02], [3.99, 4.94, 2.73], [10.58, 7.02, 0.64], [8.38, 6.83, 7.01]]}}, "density": {"method": "The volume that VASP's r²SCAN+rVV10 gave after the learned potential's quench.", "known_error": "It was 4% from the measured density (root mean square) in 45 oxide glasses and dense films.", "g_per_cm3": 6.18}, "thermal_conductivity": {"method": "Calculated by the harmonic theory of Allen and Feldman, in r²SCAN+rVV10 without spin, by our plane-wave PAW DFT code. That relaxed the cell's atoms again at its volume, to 0.003 eV/Å, and found its force constants by perturbation theory, at 500 eV and Γ. They were interpolated to 4×4×4 wavevectors, with the long-ranged forces of the Born charges. A mode's diffusivity sums its couplings to the others by the heat flux, and we gave that sum's delta function a Gaussian's standard deviation of 1.1 meV, which is four spacings of the lower half of the modes. The modes have Bose–Einstein statistics, and the structure is frozen at every temperature. Anharmonicity, the long free paths of sound waves, any electrons' heat and a film's interfaces are left out.", "known_error": "It usually reads low, and it failed its check on films. For about 55 bulk oxide glasses at room temperature, it gave a median 0.8 of the measured value, and 0.65 to 1.1 for eight in ten. About a quarter of those were measured as diffusivities, which we multiplied by our own heat capacities. For 19 oxide and nitride films the median was 0.8 too, but that range was 0.5 to 1.6, and it predicted the changes between one laboratory's films no better than assuming none. In–Zn and In–Ga–Zn oxides read 0.45 to 0.75, and no oxide of Hf or Zr could be checked. Other temperatures are nearly unchecked, and the cold values can be much lower still, as Si₃N₄'s was at 100 K.", "at_300_k_w_per_m_k": 0.862, "along_x_y_and_z_at_300_k_w_per_m_k": [0.868, 0.872, 0.846], "by_temperature_w_per_m_k": {"100 K": 0.475, "150 K": 0.631, "200 K": 0.738, "250 K": 0.811, "300 K": 0.862, "400 K": 0.924, "500 K": 0.958, "600 K": 0.978}}, "dielectric_response": {"method": "Perturbation theory in r²SCAN+rVV10 by our DFT code, on a shifted 2×2×2 mesh, with the ions' part from the harmonic modes at Γ. One soft mode can dominate that part in a cell.", "known_error": "These weren't themselves checked against measurements. In 356 oxide cells both constants were a median 2% above those of a method in VASP, whose static constant erred by about 25% against measured oxides. That one was 1.6 to 1.8 times too high for five of nine films with much La or Zr, and only 0.4 to 0.6 of the four highest measured constants, those of Nb₂O₅, SrTa₂O₆, LaLuO₃ and a bismuth borate.", "electronic_dielectric_constant": 4.12, "static_dielectric_constant": 14.3, "mean_born_charges_e": {"Ga": 3.05, "In": 3.29, "O": -2.08, "Sn": 4.0, "Zn": 2.17}}, "run_times": ["r²SCAN+rVV10 relaxation, perturbation theory with a field and Allen–Feldman sums in our DFT code (98 atoms): 630 s on 16 vCPUs (AMD EPYC)."]}